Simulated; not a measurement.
{"film": "amorphous InGaZnO₄ (cooled at 270 K/ps)", "defect": "an oxygen vacancy", "method": "Plane-wave PAW DFT in VASP 6.6.1, with the potentials In_d, Ga_d_GW, Zn, O and H, at 450 eV, in a periodic amorphous cell of about 72 metal atoms, made self-consistent at the one k-point (¼, ¼, ¼). Each run begins with a rough one in PBEsol, which in a charged cell gives a BRMIX warning, as it starts from neutral atoms. Every run is a single point at a structure that r²SCAN relaxed in our DFT code, in a cell that a learned potential had quenched. A defect's structure is a minimum from a search about one site. It needn't be the lowest there, nor its charge the stable one. The cell has one defect for about 100 O, and a uniform background cancels any charge. Its O are matched to the perfect film's by the least movement, which also names any vacant site, and a distance from the defect is from the nearest of that site and its H. The O K edge is the absorption of X-rays by one O's 1s electron, in the dipole approximation, as the mean of three polarisations. The cell is made self-consistent, without spin, with a whole 1s electron or half of one taken from that O and from the cell, in the meta-GGA r²SCAN or LAK. With that density held, the empty levels are found at four special k-points. A line's energy is its level, plus the cost in total energy of the whole hole in the same functional, plus one constant for each method, which puts crystalline ZnO's highest peak at 537.6 eV, the median of seven published spectra, which span 1.1 eV. Lines are Gaussians, 1 eV wide at half height, and there are no vibrations or excitations of a second electron. Everything is for 528 to 548 eV. The edge is where the cross-section first reaches 0.25 Mb, the mean energy is weighted by it, and a peak is a maximum that stands out by 3% of the highest. An initial-state shift is the depth of r²SCAN's 1s level with no hole, less the mean in the perfect cell. For that, the levels of the half of the atoms that lie furthest from the defect are aligned with the perfect cell's. The O is the hydroxyl's, or at a vacancy the one within 4 Å whose level the vacancy changes most, up or down. It's compared with the O at the same site of the perfect film. A film's spectrum would be the mean over all its O. In, Ga and Zn count as bonded to O within 2.65, 2.35 and 2.5 Å, and to H within 2.45, 2.2 and 2.25, and H to O within 1.3.", "film's_making": "The film is modelled by 8 cubic, periodic and stoichiometric cells of 168 atoms, with no surface and no hydrogen of their own. A learned potential cooled each from a melt, at 270 K/ps from 1,900 to 700 K, at no pressure. r²SCAN relaxed the cells to zero pressure, though a cube keeps a shear stress of about 1 GPa, and aged them: it put a vacancy (neutral, and +2) or a proton at each O, or a hydride beside each metal atom, relaxed, undid that and relaxed again, and kept any form that was over 0.04 eV lower with no O–O or metal–metal bond. A wider search can still find lower ones. A sputtered or ALD film isn't made so, and its structure may differ.", "known_errors": "At three sites in r²SCAN with a whole hole, a 3×3×3 mesh in place of the four k-points changed the cross-section by 1% on average, and moved the edge and peaks by at most 0.1 eV, though a faint peak can come or go. No larger cell was tried, and no second code has repeated a spectrum.", "lab_check": "Six measured peaks of crystalline β-Ga₂O₃, In₂O₃ and Mg(OH)₂ were compared with our nearest ones. On the scale that we had fixed beforehand, from the highest peaks of ZnO and MgO, r²SCAN's with a whole hole were 1.0 eV off on average, or 30% of the peaks' spacing, which misses our bar of 15%. That matched different peaks of MgO, so after seeing the spectra we set the scale here on ZnO alone. On it the miss is 0.5 eV (15%) with a whole hole in either functional, which is no fresh test. Half a hole does as well on the oxides, but gives no separate first peak in the hydroxide. The heights weren't checked, and we found no measured spectrum of a film like these or of a defect.", "series": "O K edges: oxygen vacancies in amorphous InGaZnO₄ (cooled at 270 K/ps)", "cell": {"name": "cell 1, site 158", "atoms_with_no_defect": "In24 Ga24 Zn24 O96", "side_Å": 13.06, "film's_density_g/cm³": 5.75}, "charge": "0", "metals_about_the_vacant_site_in_the_perfect_film": "In2Zn", "atoms_within_4_Å_of_the_defect_or_described_below,_by_their_numbers_in_this_cell,_xyz_in_Å": "the vacant site: 0.00 0.00 0.00; Zn 58: -1.23 1.13 -0.26; In 3: -0.93 -1.11 1.26; In 12: 1.96 1.42 -0.04; O 84: 0.18 2.41 0.57; O 97: 2.49 -0.62 -0.15; O 93: -0.14 -2.81 0.21; Zn 67: 1.47 -2.35 -0.67; O 151: -1.13 1.64 -2.25; Zn 50: 0.26 1.78 2.50; O 136: -2.34 -1.01 -2.03; O 158: -1.16 0.65 3.08; O 106: 2.24 0.98 2.31; O 105: 2.18 1.78 -2.16; O 102: -2.92 2.05 -0.05; O 166: -0.19 -1.98 3.05; O 121: 0.81 -2.75 -2.52; O 114: -3.01 -2.01 1.40; Zn 56: 3.49 -0.34 1.69; In 4: 0.61 1.51 -3.57; Ga 43: -2.58 0.60 -2.91; Zn 61: -3.53 -1.66 -0.53", "O": "atom 84", "is": "the most changed O within 4 Å", "neighbours_(and_how_many_O_each_metal_has)": "Ga at 1.92 Å (4 O), Zn at 2.03 Å (4 O), Zn at 2.07 Å (3 O), In at 2.12 Å (5 O)", "from_the_defect_Å": 2.48, "in_the_perfect_film": "Ga at 1.87 Å (4 O), Zn at 1.98 Å (4 O), Zn at 2.07 Å (4 O), In at 2.20 Å (6 O)", "moved_from_there_Å": 0.17, "initial-state_shift_in_r²SCAN_eV": 0.74, "of_which_the_change_from_the_perfect_film_eV": 0.59, "absorption_in_the_perfect_film": {"cross-section_in_Mb_at_every_0.5_eV_from_528_eV": {"r²SCAN, whole hole": "0.00 0.00 0.00 0.00 0.00 0.00 0.01 0.04 0.11 0.28 0.53 0.74 0.89 0.94 0.87 0.87 0.89 0.90 0.91 0.98 1.11 1.07 0.86 0.71 0.63 0.54 0.48 0.40 0.34 0.28 0.24 0.25 0.29 0.30 0.29 0.28 0.29 0.28 0.29 0.31 0.31", "r²SCAN, half a hole": "0.00 0.00 0.00 0.00 0.00 0.01 0.03 0.08 0.17 0.31 0.48 0.64 0.79 0.82 0.81 0.87 0.90 0.90 0.94 1.11 1.32 1.29 1.19 1.12 0.94 0.81 0.70 0.57 0.45 0.35 0.33 0.35 0.36 0.34 0.34 0.35 0.34 0.34 0.34 0.33 0.34", "LAK, whole hole": "0.00 0.00 0.00 0.00 0.00 0.00 0.01 0.04 0.13 0.30 0.53 0.73 0.90 0.95 0.87 0.86 0.86 0.86 0.87 0.93 1.04 1.02 0.85 0.70 0.59 0.51 0.45 0.38 0.32 0.27 0.24 0.25 0.29 0.29 0.27 0.28 0.29 0.28 0.29 0.30 0.31"}, "peaks_in_eV_(and_Mb)": {"r²SCAN, whole hole": "534.4 (0.95), 538.2 (1.12)", "r²SCAN, half a hole": "538.2 (1.34)", "LAK, whole hole": "534.3 (0.95), 538.2 (1.05)"}, "edge_eV": {"r²SCAN, whole hole": 532.42, "r²SCAN, half a hole": 532.31, "LAK, whole hole": 532.37}, "mean_energy_eV": {"r²SCAN, whole hole": 538.45, "r²SCAN, half a hole": 538.82, "LAK, whole hole": 538.4}}, "absorption_with_the_defect": {"cross-section_in_Mb_at_every_0.5_eV_from_528_eV": {"r²SCAN, whole hole": "0.00 0.00 0.00 0.00 0.00 0.00 0.03 0.13 0.28 0.43 0.59 0.71 0.76 0.81 0.86 0.86 0.90 0.94 1.02 1.11 1.07 0.93 0.81 0.69 0.60 0.53 0.47 0.40 0.33 0.28 0.24 0.21 0.21 0.25 0.27 0.26 0.26 0.27 0.26 0.27 0.28", "r²SCAN, half a hole": "0.00 0.00 0.00 0.00 0.00 0.02 0.07 0.19 0.35 0.49 0.60 0.65 0.70 0.78 0.82 0.88 0.94 0.95 1.04 1.23 1.32 1.28 1.15 1.03 0.90 0.77 0.66 0.54 0.44 0.36 0.29 0.27 0.29 0.31 0.30 0.31 0.31 0.30 0.30 0.30 0.32", "LAK, whole hole": "0.00 0.00 0.00 0.00 0.00 0.00 0.04 0.16 0.30 0.44 0.59 0.68 0.73 0.82 0.89 0.87 0.86 0.88 1.00 1.07 1.01 0.88 0.77 0.67 0.57 0.50 0.44 0.38 0.31 0.27 0.24 0.21 0.22 0.25 0.26 0.25 0.26 0.26 0.25 0.26 0.28"}, "peaks_in_eV_(and_Mb)": {"r²SCAN, whole hole": "537.6 (1.11)", "r²SCAN, half a hole": "538.0 (1.32)", "LAK, whole hole": "537.5 (1.07)"}, "edge_eV": {"r²SCAN, whole hole": 531.89, "r²SCAN, half a hole": 531.7, "LAK, whole hole": 531.81}, "mean_energy_eV": {"r²SCAN, whole hole": 538.19, "r²SCAN, half a hole": 538.47, "LAK, whole hole": 538.13}}, "change_from_the_perfect_film_eV": {"edge": {"r²SCAN, whole hole": -0.54, "r²SCAN, half a hole": -0.6, "LAK, whole hole": -0.55}, "mean energy": {"r²SCAN, whole hole": -0.26, "r²SCAN, half a hole": -0.35, "LAK, whole hole": -0.27}}, "run_times": ["r²SCAN ground state, with core levels and field gradients, in VASP, 2 runs (167 to 168 atoms): 793 to 1,081 s each on 16 vCPUs (AMD EPYC).", "r²SCAN single point with a core hole, and its absorption at that density, in VASP, 2 runs (167 to 168 atoms): 1,678 to 3,269 s each on 16 vCPUs (AMD EPYC, Intel Xeon).", "r²SCAN single point with half a core hole, and its absorption at that density, in VASP, 2 runs (167 to 168 atoms): 1,686 to 2,244 s each on 16 vCPUs (AMD EPYC, Intel Xeon).", "LAK single point with a core hole, and its absorption at that density, in VASP, 2 runs (167 to 168 atoms): 2,010 to 2,290 s each on 16 vCPUs (AMD EPYC).", "LAK ground state, with core levels and field gradients, in VASP, 2 runs (167 to 168 atoms): 804 to 1,327 s each on 16 vCPUs (AMD EPYC, Intel Xeon)."]}